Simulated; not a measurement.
{"formula": "SnF3", "space_group": "P4_2/mcm", "property": "spin–orbit splittings at the band edges", "method": {"name": "r²SCAN with spin–orbit coupling", "program": "dft", "known_error": "In our tests on 11 semiconductors with no atom heavier than tellurium, r²SCAN's split-off energies were typically 5% under the measured ones (in Carrier and Wei, arXiv:cond-mat/0403409), while its gaps are usually too narrow, and its spin splittings have had only one test against measurement (Sakano et al., arXiv:1205.3005)."}, "notes": ["The bands, and so the gap, were made self-consistent with spin–orbit coupling, with no atom moved.", "The crystal has an inversion, which with time reversal keeps every level twofold, so no band's spins are split.", "The remaining notes are on the crystal's structure and ground state.", "The gap of a halide in r²SCAN is typically 25 to 35% too narrow, by our tests."], "caution": "The crystal's structure or ground state is in some doubt; see the notes after the results.", "values": {"r²SCAN_gap_without_the_coupling_eV": 3.33, "r²SCAN_gap_with_the_coupling_eV": 3.31, "valence_top_at": "X", "conduction_bottom_at": "X", "valence_spin_splitting_meV": 0, "valence_spin_splitting_coefficient_α_eV_Å": 0, "conduction_spin_splitting_meV": 0, "conduction_spin_splitting_coefficient_α_eV_Å": 0}, "structure": {"cell": {"a": 5.101, "c": 9.036}, "sites": [["Sn", "2a", 0, 0, 0], ["Sn", "2d", 0.5, 0.5, 0.25], ["F", "4i", 0.2754, 0.2754, 0], ["F", "8o", 0.1996, 0.1996, 0.3499]], "relaxed_in": "r²SCAN", "starting_structure": "a guess, made by putting other elements into another crystal's structure, and relaxing or resizing it with learned potentials"}, "ground_state": {"method": "r²SCAN", "program": "dft", "energy_above_hull_meV_per_atom": 25, "magnetic_order": "none"}, "notes_on_the_results": {"notes": ["Without the coupling, neither edge is a threefold level that lies clear of the other bands, so no split-off energy is given.", "The remaining notes are on the crystal's structure and ground state.", "The crystal lies 25 meV per atom above another structure of this formula, one built by analogy with a form of SnGeF₆, in space group C2/c."]}, "run_times": {"this_property": ["r²SCAN+SOC single point with band energies (16 atoms, 75 k-points, with a search for the band edges over many further k-points): 9 s on 16 vCPUs (AMD EPYC)."]}}